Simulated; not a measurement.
{"formula": "Hg2CdO2(SO4)", "space_group": "P-1", "property": "orbital make-up of the electronic states", "method": {"name": "r²SCAN, with Löwdin's projections of the states", "program": "our DFT code", "known_error": "In our tests on 61 crystals, our DFT code and VASP agreed within 0.05 eV on a centre and 1 point on a share nine times in ten, but another choice of orbitals often changes a share by 10 to 60% of itself, and typically moves a centre by 0.1 eV, or by 0.3 for an early metal's d and 0.7 for a metal's p."}, "notes": ["Our DFT code projects the states on free atoms' orbitals, made orthogonal by Löwdin's method, and our own script averages over energy, so counts and shares are approximate.", "A shell's centre is the mean energy of the middle 80% of its filled states, over all its element's atoms, and its marks are the means around their 10% and 90% points. Its count includes its share of the bonds, so a formally empty shell has one too.", "What a shell has below the lowest energy that is counted, as in the 2s bands of N, O and F, is left out, so its count can be short.", "In our tests against measurement (in arXiv:1505.05245 and arXiv:2007.11150), r²SCAN put the d states of Zn and Cd 1.6 to 3.2 eV too high.", "Energies are from the valence-band top, and states are counted down to −12 eV, or −17 for Hg 5d and Cd 4d. A shell may have gaps between its marks, so its centre is a mean and needn't be a level. Weight in a distant band can pull a mark far out, and the centre too.", "The shares of the highest filled and the lowest empty state are means over any states that are degenerate with them. Those within 0.3 eV can differ, since a flatter band nearby can outweigh that state.", "These states are calculated without spin–orbit coupling, which would split Hg 5d.", "The remaining notes are on the crystal's structure and ground state.", "The gap of an oxide of Zn, Cd, In or tetravalent Sn in r²SCAN is often half the real one."], "caution": "Some of these results are doubtful; see the notes after them.", "values": {"filled_shells": {"Hg 5d": {"electrons_per_atom": 9.7, "centre_eV": -5.31, "lower_mark_eV": -6.7, "upper_mark_eV": -3.4}, "Cd 4d": {"electrons_per_atom": 9.9, "centre_eV": -6.28, "lower_mark_eV": -7.4, "upper_mark_eV": -4.5}, "S 3p": {"electrons_per_atom": 1.2, "centre_eV": -6.38, "lower_mark_eV": -7.5, "upper_mark_eV": -3.8}, "O 2p": {"electrons_per_atom": 5.0, "centre_eV": -3.03, "lower_mark_eV": -7.1, "upper_mark_eV": -0.7}}, "shares_within_0.3_eV_of_the_valence_band_top_percent": {"O 2p": 83, "Hg 5d": 10, "Cd 4d": 4, "the rest": 2}, "shares_within_0.3_eV_of_the_conduction_band_bottom_percent": {"O 2p": 18, "Hg 5d": 11, "the rest": 70}, "shares_of_the_highest_filled_state_percent": {"O 2p": 83, "Hg 5d": 11, "Cd 4d": 4, "the rest": 1}, "shares_of_the_lowest_empty_state_percent": {"O 2p": 16, "Hg 5d": 12, "the rest": 72}}, "structure": {"cell": {"a": 6.803, "b": 7.216, "c": 7.41, "alpha": 73.37, "beta": 66.46, "gamma": 63.3}, "sites": [["Hg", "2i", 0.1577, 0.3605, 0.2851], ["Hg", "2i", 0.3401, 0.6358, 0.7162], ["Cd", "2i", 0.3313, 0.1297, 0.7226], ["S", "2i", 0.2066, 0.8661, 0.195], ["O", "2i", 0.0352, 0.104, 0.6753], ["O", "2i", 0.1478, 0.4703, 0.7644], ["O", "2i", 0.2069, 0.0645, 0.0617], ["O", "2i", 0.3059, 0.691, 0.0806], ["O", "2i", 0.3439, 0.8203, 0.3274], ["O", "2i", 0.4508, 0.2015, 0.3636]], "relaxed_in": "r²SCAN", "starting_structure": "a measured one from the Crystallography Open Database"}, "ground_state": {"method": "r²SCAN", "program": "our DFT code", "energy_above_hull_meV_per_atom": 0, "magnetic_order": "none"}, "notes_on_the_results": {"notes": ["The rest of the states lies in shells that aren't named, such as most elements' outer s, or in no orbital, as between the atoms. At the conduction-band bottom it is so large that the named shells are a poor description. Most metals' empty p shells aren't projected on, so their neighbours' counts and shares take in part of that weight."]}, "run_times": {"this_property": ["Our DFT code, r²SCAN single point with density of states (20 atoms, 80 k-points, 810-point k-mesh for the density of states): 73 s on 16 vCPUs (AMD EPYC)."]}}